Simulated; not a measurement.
{"material": "amorphous SiO₂/largely crystalline HfO₂ with an oxide layer of 50% Ga and 50% Sc, at 3.6×10¹⁴ cations/cm²", "family": "thinner and thicker dipole layers between amorphous silica and largely crystalline hafnia", "design": {"dopant": "Sc", "codopant": "Ga", "share": 50, "cations": 4}, "added_cations_1e14_per_cm2": {"Ga": 1.81, "Sc": 1.81}, "method": "Learned potentials made this structure. NEP89 quenched the two films, and PET-MAD relaxed them, and then, with every mass set to 25 u, melted the middle of the stack at 5000 K, held it at 3200 K for 4.5 ps, cooled it to 1400 K in 9 ps and then to 100 K, and relaxed it. r²SCAN in our DFT code at 500 eV (PAW, Γ point, dipole correction) then relaxed it for up to 12 steps, towards 0.12 eV/Å. Atoms tagged 0 stayed where the potentials put them, and those tagged 2 moved as one body. The undoped stacks' and crystalline oxides' values were calculated beforehand in our DFT code, with the same PAW files. A threshold shift is the vacuum step of a blank, which is the same stack with a layer of HfO₂, less this stack's. The blank's layer has as many cations as this one. What HSE06 adds to the blank is taken from a blank with eight. No cell was tested for whether bonds still join the silica to the hafnia.", "check_against_measurements": {"summary": "At these doses this method failed its check, on La, Al and Y. With 4 cations their shifts from the blank were 0.165 V off (root mean square), where predicting no shift gives 0.166, and with 12 they were 0.37 V off, against 0.29. From the stack with no layer, which wasn't the check's zero, they were 0.05 and 0.20 V off. At both doses the three came out in the measured order, and differences between them were 0.04 and 0.31 V off, against 0.26 and 0.47 for predicting none. The measured values were interpolated or scaled from other doses. The other elements, and the gap, thickness and energy, are unchecked.", "properties": {}}, "limits": "There is no silicon channel, gate metal or fixed charge, and the layer was put at the interface by hand. The potentials have no explicit long-range electrostatics. PET-MAD's energies favour large dipoles more than r²SCAN's do, so it probably exaggerates differences between layers. The slab's free faces can set its gap. The melt's height is fixed by an assumed volume for each oxide, which the added thickness mostly repeats.", "zero_of_the_shifts": "The blank only adds HfO₂ to HfO₂, which should shift nothing, yet its vacuum step lies 0.21 ± 0.05 V from that of the stack with no layer, for an unknown cause. So the zero of these shifts is unsure by about that much, and those from the blank were mostly more negative than the measured ones. This layer's mean shift is negative from the blank and positive from the stack with no layer, so the calculation doesn't show which way it moves a threshold.", "cells": 127, "threshold_shift_V": {"mean": -0.055, "standard_error": 0.077}, "added_thickness_angstrom": {"mean": 1.065, "standard_error": 0.022}, "slab_gap_r2SCAN_plus_HSE06_opening_eV": {"mean": 5.022, "standard_error": 0.049}, "energy_per_cation_from_crystalline_oxide_eV": {"mean": 0.36, "standard_error": 0.06}, "single_cells_shifts_V": [-0.03, -1.05, 1.98, 2.0, 0.19, 0.96, 0.45, 1.06, -0.69, 0.42, 0.03, 0.49, -0.11, -0.83, -1.11, -0.16, -0.23, -2.74, 1.03, 0.66, -1.48, -0.42, -1.1, 0.85, 0.0, 0.09, -0.05, -0.25, -0.68, -1.07, -1.22, -1.58, -1.17, -0.41, -0.05, 0.16, -0.32, 0.83, -0.03, -0.02, 0.05, 0.97, -0.82, -0.82, 0.56, -0.26, -0.31, -0.01, -1.39, 1.05, 0.34, -0.73, 0.92, -0.84, 1.13, -0.57, -1.47, -0.39, -0.03, -1.22, 0.32, 0.39, 1.51, 1.35, -0.07, 0.39, -1.26, -1.03, -1.12, -0.17, 0.1, 0.49, 1.9, 0.06, -0.77, 0.68, 0.09, -0.48, -0.37, 0.11, 2.5, 0.13, -0.38, -0.7, -0.04, -0.58, 0.63, -0.16, 0.77, -0.49, 1.61, -1.02, 0.75, -0.84, 1.07, -0.85, -0.34, -0.12, 0.64, 0.05, -0.74, 1.13, -0.74, 1.1, -0.56, 0.14, -1.17, -1.94, -0.73, -0.21, 0.85, -1.09, -0.19, 0.03, -0.06, -0.77, 0.4, -0.2, -0.2, 1.55, -0.43, 0.04, 0.47, -0.04, -0.3, 0.72, 0.62], "report": "Means over 127 cells, each ± its standard error. Learned potentials melted, quenched and relaxed them, and r²SCAN relaxed their middles further.\nLeft out: 1 because the gap was under 0.2 eV.\nThreshold shift from the blank: −0.05 ± 0.08 V. Single cells scatter by 0.87 V, with quartiles of −0.69, −0.05 and +0.48 V.\nThat is a dipole of −0.04 ± 0.06 D for each added cation, counted positive where the hafnia's side is positive.\nFrom the stack with no layer, the shift would be +0.15 ± 0.08 V. At this dose that zero came nearer the measurements, on the three elements that were compared. The two zeros give opposite signs here.\nFormal ionic charges on the same atoms, with no electronic screening, would give −0.36 ± 0.30 V from the blank.\nIn 4 of the cells, HSE06 at fixed atoms moves the shift by +0.03 ± 0.02 V. That isn't included.\nNo measured shift was compared for Ga.\nMeasured with Sc alone, in other stacks: −0.05 V for a whole film of its oxide, with fixed charge taken out (Adachi et al., ECS Transactions 11(4), 157, 2007).\nGa: effective coordination number 4.0, with Ga–O bonds of 1.86 Å. Of its oxygens, 43% also bind Si and 65% Hf. Its depths have a standard deviation of 1.7 Å.\nSc: effective coordination number 4.6, with Sc–O bonds of 2.06 Å. Of its oxygens, 44% also bind Si and 67% Hf. Its depths have a standard deviation of 1.7 Å.\nAgainst the stack with no layer, Si–O–Si bridges change by −2.0 ± 0.2 a cell, and oxygens on just one Si by +4.0 ± 0.3. Against the blank, whose HfO₂ itself opens about two bridges, they change by −0.4 ± 0.2 and +0.8 ± 0.3.\nThickness added to the stack with no layer: +1.06 ± 0.02 Å. The melt was held 1.05 Å taller, by an assumed 29.0 Å³ for each added cation with its oxygen, so this thickness mostly repeats an input.\nGap of the whole slab: 5.02 ± 0.05 eV, against 5.13 in the blank. It is r²SCAN's mean of 3.95 eV, plus the 1.07 eV that HSE06 adds in 4 of the cells.\nIn r²SCAN the highest filled state lies 95% on O, with 37% in the two unmelted outer layers. In r²SCAN the lowest empty state lies 42% on Hf, 41% on O, 11% on Sc, with 48% in the two unmelted outer layers. A state's shares are as our DFT code divides it among the atoms, and another division would give other shares.\nEnergy to take in a cation from Ga₂O₃ (space group 12, relaxed in r²SCAN in VASP) and Sc₂O₃ (space group 206, relaxed in r²SCAN in VASP): +0.36 ± 0.06 eV. It includes what the fast quench leaves in the glass.\nThe blank's layer has as many cations as this one. What HSE06 adds to the blank is taken from a blank with eight. No cell was tested for whether bonds still join the silica to the hafnia.\nr²SCAN's root mean square force on the melted atoms was 0.16 eV/Å before it relaxed them. The largest force left in a cell has a median of 0.09 eV/Å, and is at most 1.65.", "run_times": ["melt and quench of 2 cells with the learned potential PET-MAD, 64 runs (154 atoms): 1,962 to 5,348 s each on 4 vCPUs (AMD EPYC, Intel Xeon).", "r²SCAN relaxation in our DFT code, 128 runs (154 atoms): 89 to 797 s each on 16 vCPUs (AMD EPYC, Intel Xeon).", "HSE06 single point in our DFT code, 4 runs (154 atoms): 390 to 873 s each on 16 vCPUs (AMD EPYC, Intel Xeon)."]}